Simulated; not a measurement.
{"formula": "RbIn2NpI6", "space_group": "R3", "property": "refractive index and optical absorption", "method": {"name": "r²SCAN+rVV10 by independent particles, moved to HSE06's gap, without excitons, local fields, phonons or spin–orbit coupling", "program": "dft", "known_error": "We have no test on magnets, and in our tests on 54 other crystals with direct gaps over 1.2 eV, it missed the refractive index measured below the gap by 3% on average."}, "notes": ["In a magnet one shift for all transitions is crude, and those within an ion's own shell, which colour many such crystals, are missing. With Np, spin–orbit coupling could lower the edge by anything from almost nothing to about 1.2 eV, and no value from this spectrum is corrected for that. If p, d or f levels of Np and I form a band edge, spin–orbit coupling mixes them, which can brighten a weak or forbidden transition, though not one that parity forbids, and can shrink the spread between polarisations. r²SCAN+rVV10 misplaces the f levels of Np, so the transitions from or to them are unreliable.", "Spin–orbit coupling, which is left out, splits a partly filled f shell, and may change the gap and this spectrum markedly.", "The onsets share the error of HSE06's gap. We have no test on such magnets, and in our tests on four magnetic dioxides of actinides HSE06 missed the measured gap by 0.3 eV on average.", "The remaining notes are on the crystal's structure and ground state.", "A partly filled 5f shell has several states in r²SCAN, and a calculation can end in one that is up to 0.1 eV per atom above the lowest, with another gap and another ranking of the magnetic orders.", "The ground state's moments on neptunium are the spins alone, without the orbital moments that spin–orbit coupling brings. The real moments on neptunium, and their order, may be quite different, or they may vanish.", "r²SCAN puts the filled 5f levels of neptunium too high and the empty ones too low, so the real gap may be much wider than r²SCAN's, as it was by 1.5 to 2 eV in our tests of three dioxides.", "r²SCAN+rVV10 can choose the wrong magnetic order, or give one to a crystal that really has none."], "caution": "The crystal's structure or ground state is in some doubt; see the notes after the results.", "values": {"refractive_index_at_long_wavelengths": 2.04, "electronic_permittivity": 4.14, "refractive_index_at_589_nm": 2.13, "refractive_index_at_589_nm_by_polarisation": {"across c": 2.13, "along c": 2.12}, "birefringence_at_long_wavelengths": 0.01, "birefringence_at_589_nm": 0.012, "abbe_number": 15, "onset_of_direct_absorption_at_1_per_μm_eV": 3.3, "onset_above_band_gap_eV": 0.49, "onset_of_direct_absorption_at_10_per_μm_eV": 4.06, "direct_absorption_at_589_nm_per_μm": 0, "efficiency_of_an_ideal_solar_cell_0.5_μm_thick_by_direct_absorption_percent": 1.8}, "structure": {"cell": {"a": 8.648, "c": 21.748}, "sites": [["Rb", "3a", 0, 0, 0], ["In", "3a", 0, 0, 0.203], ["In", "3a", 0, 0, 0.724], ["Np", "3a", 0, 0, 0.5216], ["I", "9b", 0.0577, 0.3493, 0.1093], ["I", "9b", 0.0721, 0.7015, 0.2806]], "relaxed_in": "r²SCAN+rVV10", "starting_structure": "a calculated one from the Alexandria database"}, "ground_state": {"method": "r²SCAN+rVV10", "program": "dft", "energy_above_hull_meV_per_atom": 70, "magnetic_order": "ferromagnetic", "kind_of_order_is_decided_in_this_method": false}, "notes_on_the_results": {"notes": ["Every transition is moved up by 1.19 eV, which makes the least direct gap 2.90 eV, as in HSE06. The band gap in HSE06 is 2.80 eV, and without phonons nothing is absorbed between the two.", "The transition across r²SCAN+rVV10's least direct gap, at Γ, is forbidden or nearly so: its Kane energy 2|p|²/m is under 0.01 eV. The first transition at that point whose mean Kane energy is 1 eV or more lies 0.88 eV higher.", "Direct absorption that is under 1 per μm, but can still matter in a thick piece, begins at the least direct gap of 2.90 eV.", "Some polarisation reaches 1 per μm at 3.28 eV, and at 3.56 eV all of them do, a spread of 0.27 eV. By axis, it is first reached at 3.28 eV across c and 3.55 eV along c. In between, the strongest absorption falls back to 0.08 per μm, at 3.48 eV.", "Up to 10 eV, the mean ε₂, smoothed by 0.1 eV, has peaks of 4.6 at 4.7 eV, 7.1 at 6.2 eV and 4.4 at 8.3 eV.", "Sunlight (AM1.5G) offers 3.1 mA/cm² above the band gap of 2.80 eV, of which a film 500 nm thick on a mirror, with no reflection at its front, absorbs 0.8 by direct transitions. With only the radiative loss of a perfect absorber with that gap, a film's efficiency would be 1.8%.", "The remaining notes are on the crystal's structure and ground state.", "The crystal's relaxation moved far from the starting structure.", "The magnetic order is undecided, since the lowest states are too close to rank with confidence.", "The gap depends on the order: in r²SCAN+rVV10 and on the same k-points, another state, with opposed spins and no net moment, has a gap that is 0.06 eV wider."]}, "run_times": {"this_property": ["HSE06 single point with band energies, 2 runs (10 atoms, 16 k-points, bands at 2 k-points, spin-polarised): 2.5 to 6.2 min each on 16 vCPUs.", "PBEsol+U single point, 2 runs (10 atoms, 9 k-points, spin-polarised): 16 s to 1.7 min each on 4 vCPUs (Intel Xeon).", "PBEsol+U search for the lowest filling of the orbitals (10 atoms, 9 k-points, spin-polarised, light settings): 4.3 min on 4 vCPUs (Intel Xeon).", "r²SCAN+rVV10 single point with independent-particle optics, 2 runs (10 atoms, 256 k-points, spin-polarised): 5.0 min (1 k-point for the optics, 36 empty bands) and 40 min (89 empty bands, k·p interpolation between the k-points) on 16 vCPUs (Intel Xeon).", "Together these used 15 vCPU-hours."]}}